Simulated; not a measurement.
{"formula": "C8H20I4N2O2Pb", "space_group": "C2/c", "property": "spin–orbit splittings at the band edges", "method": {"name": "r²SCAN with spin–orbit coupling", "program": "dft", "known_error": "In our tests on 11 semiconductors with no atom heavier than tellurium, r²SCAN's split-off energies were typically 5% under the measured ones (in Carrier and Wei, arXiv:cond-mat/0403409), while its gaps are usually too narrow, and its spin splittings have had only one test against measurement (Sakano et al., arXiv:1205.3005)."}, "notes": ["The bands, and so the gap, were made self-consistent with spin–orbit coupling, with no atom moved.", "The crystal has an inversion, which with time reversal keeps every level twofold, so no band's spins are split.", "Coordinates of k are in the reciprocal axes of the conventional cell.", "The remaining notes are on the crystal's structure and ground state.", "The gap in r²SCAN+rVV10 is typically 20 to 30% too narrow, by our tests.", "With spin–orbit coupling a gap in r²SCAN+rVV10 is usually too narrow, so it needn't be nearer the real one than the gap without."], "caution": "The crystal's structure or ground state is in some doubt; see the notes after the results.", "structure": {"cell": {"a": 9.364, "b": 8.667, "c": 23.023, "beta": 94.58}, "sites": [["N", "8f", 0.0821, 0.2147, 0.1111], ["H", "8f", 0.007, 0.0988, 0.183], ["H", "8f", 0.0395, 0.318, 0.1243], ["H", "8f", 0.0662, 0.0223, 0.6273], ["H", "8f", 0.0848, 0.1775, 0.5246], ["H", "8f", 0.1194, 0.3177, 0.0309], ["H", "8f", 0.1386, 0.1133, 0.0335], ["H", "8f", 0.1422, 0.2964, 0.4681], ["H", "8f", 0.1884, 0.2117, 0.127], ["H", "8f", 0.1984, 0.0269, 0.8763], ["H", "8f", 0.2064, 0.1768, 0.3813], ["Pb", "4e", 0, 0.6085, 0.25], ["C", "8f", 0.0057, 0.0817, 0.136], ["C", "8f", 0.0737, 0.2104, 0.046], ["C", "8f", 0.081, 0.1924, 0.4775], ["C", "8f", 0.1451, 0.0743, 0.3924], ["O", "8f", 0.1448, 0.06, 0.4539], ["I", "8f", 0.0537, 0.3962, 0.8896], ["I", "8f", 0.2372, 0.3427, 0.2514]], "relaxed_in": "r²SCAN+rVV10", "starting_structure": "a measured one from the Crystallography Open Database"}, "values": {"r²SCAN_gap_without_the_coupling_eV": 2.26, "r²SCAN_gap_with_the_coupling_eV": 1.33, "valence_top_at": "near k = (0.96, 0, −0.04)", "conduction_bottom_at": "near k = (0.94, 0, −0.5)", "valence_spin_splitting_meV": 0, "valence_spin_splitting_coefficient_α_eV_Å": 0, "conduction_spin_splitting_meV": 0, "conduction_spin_splitting_coefficient_α_eV_Å": 0}, "ground_state": {"method": "r²SCAN+rVV10", "program": "dft", "energy_above_hull_meV_per_atom": 132, "magnetic_order": "none"}, "notes_on_the_results": {"notes": ["Without the coupling, neither edge is a threefold level that lies clear of the other bands, so no split-off energy is given.", "The remaining notes are on the crystal's structure and ground state.", "The ground state's band edges weren't searched for again with spin–orbit coupling, so its gap with that may be too wide."]}, "run_times": {"this_property": ["r²SCAN single point, 2 runs (74 atoms): 9 s (15 k-points) and 19 s (50 k-points) on 16 vCPUs (AMD EPYC).", "r²SCAN single point with band energies, 6 runs (74 atoms, 15 k-points): from 14 s (bands at 12 k-points) to 25 s (bands at 51 k-points) on 16 vCPUs (AMD EPYC), summing to 1.9 min.", "r²SCAN+SOC single point with band energies (74 atoms, 15 k-points, with a search for the band edges over many further k-points): 2.4 min on 16 vCPUs (AMD EPYC).", "Together these used 75 vCPU-minutes."]}}